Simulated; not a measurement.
{"formula": "BaDy2CuO5", "space_group": "Pnma", "property": "relaxed structure and ground state", "method": {"name": "r²SCAN", "program": "our DFT code", "in_general": "The crystal is relaxed with density functional theory in our DFT code, a plane-wave PAW code, using r²SCAN, a meta-GGA functional, with spin. DFT starts from a learned potential's guess (PET-MAD or PET-OMat) where that lies near the starting structure, and from the starting structure too where the guess goes far. A few collinear magnetic orders are tried wherever a moment survives, and the relaxation keeps the starting symmetry unless such an order lowers it. All this is at 0 K, for perfectly ordered crystals, without zero-point energy, spin–orbit coupling, a Hubbard U or long-range dispersion forces.", "caveats": ["Holding 4f in the core leaves false steps in formation energy. Beyond La's own error against measurement, our sesquioxides in plain r²SCAN are bound too weakly by 0.4 eV for each Pr, 0.25 for Nd and 0.1 for Sm, and too strongly by up to 0.1 for Tb to Er and 0.2 for Tm.", "The steps are smaller in alloys. The energy above competing phases mostly cancels these steps. A frozen 4f shell overstates the lanthanides' contraction. In our r²SCAN tests against measured cells, insulators' volumes were typically 2% too large with Pr or Nd and 1 to 2% too small with Dy to Tm, against 0.5% too large with Y, La or Lu.", "Our PAW files hold the 4f electrons of Dy in the core, as those of a trivalent ion, so its 4f moments and levels are left out unless a method treats that shell by name."]}, "notes": ["Dy is calculated as trivalent, with its 4f electrons held in the core, so their moment and levels are left out. Its PAW file is pslibrary's, regenerated by Quantum ESPRESSO 7.5's atomic code with an added f projector that was set by agreement with VASP.", "Holding 4f in the core leaves false steps in formation energy. Beyond La's own error against measurement, our sesquioxides in plain r²SCAN are bound too weakly by 0.4 eV for each Pr, 0.25 for Nd and 0.1 for Sm, and too strongly by up to 0.1 for Tb to Er and 0.2 for Tm. Gd's and Lu's, with 4f in the valence, are 0.15 and 0.2 too weak on that scale. The steps are smaller in alloys. The energy above competing phases mostly cancels these steps. A frozen 4f shell overstates the lanthanides' contraction. In our r²SCAN tests against measured cells, insulators' volumes were typically 2% too large with Pr or Nd and 1 to 2% too small with Dy to Tm, against 0.5% too large with Y, La or Lu."], "structure": {"cell": {"a": 12.147, "b": 5.655, "c": 7.139}, "sites": [["Ba", "4c", 0.0949, 0.25, 0.0691], ["Dy", "4c", 0.2121, 0.25, 0.6148], ["Dy", "4c", 0.4257, 0.25, 0.8969], ["Cu", "4c", 0.3392, 0.25, 0.2837], ["O", "4c", 0.3998, 0.25, 0.5813], ["O", "8d", 0.0676, 0.5071, 0.6645], ["O", "8d", 0.2277, 0.0048, 0.3549]], "relaxed_in": "r²SCAN", "starting_structure": "a measured one from the Crystallography Open Database", "before_relaxation": {"space_group": "Pnma", "cell": {"a": 12.248, "b": 5.66, "c": 7.173}, "sites": [["Ba", "4c", 0.0955, 0.25, 0.0704], ["Dy", "4c", 0.2111, 0.25, 0.6158], ["Dy", "4c", 0.4259, 0.25, 0.8961], ["Cu", "4c", 0.3406, 0.25, 0.285], ["O", "4c", 0.4005, 0.25, 0.5683], ["O", "8d", 0.0643, 0.5044, 0.6628], ["O", "8d", 0.2338, 0.0038, 0.3352]]}}, "values": {"volume_Å3_per_atom": 13.62, "density_g_per_cm3": 8.21, "band_gap_eV": 1.59, "least_direct_gap_eV": 1.59, "magnetic_order_without_4f_moments": "antiferromagnetic", "net_spin_moment_without_4f_moments_μB_per_formula_unit": 0.0, "largest_atomic_spin_moment_without_4f_moments_μB": 0.63}, "measured": ["Measured at an unlisted temperature: a = 12.248 Å, b = 5.660 Å and c = 7.173 Å (Kan et al., Journal of the European Ceramic Society 21, 2593, 2001; COD 1526528). The relaxed volume is 1.4% smaller. In the measured cell, the relaxed fractional coordinates put every atom within 0.16 Å of its measured place."], "notes_on_the_results": {"notes": ["Relaxed BaDy₂CuO₅: space group Pnma, 36 atoms in the primitive cell, 13.62 Å³ per atom, 8.21 g/cm³", "Neighbours: Ba has 11 O at 2.60 to 3.25 Å. Dy1 has 7 O at 2.29 to 2.36 Å. Dy2 has 7 O at 2.27 to 2.37 Å and 1 Cu at 2.95 Å. Cu has 5 O (2 at 1.97, 2 at 2.00 and 1 at 2.25 Å) and 2 Dy at 2.82 and 2.95 Å [CuO₅ square pyramid]. O1 has 1 Cu at 2.25 Å, 2 Dy at 2.27 and 2.29 Å and 3 Ba (1 at 2.60 and 2 at 2.83 Å). O2 and O3 have 1 Cu at 1.97 to 2.00 Å, 3 Dy at 2.30 to 2.37 Å and 2 Ba at 2.95 to 3.25 Å. The shortest Ba–Cu distance is 3.28 Å, Dy–Dy 3.29 Å, Ba–Dy 3.54 Å and Ba–Ba 3.78 Å.", "DFT ends in this structure both from the starting structure and from a learned potential's guess.", "Formation energy: −3.020 eV per atom, from bcc Ba (space group Im-3m), hcp Dy (space group P6_3/mmc; taken without spin, though weak 5d moments would lower it by about 20 meV per atom), fcc Cu (space group Fm-3m) and O₂ molecules.", "Magnetism: antiferromagnetic, with no net moment. Spins are opposed in half of the Cu–Cu pairs at 5.04 Å and in all at 5.66 Å. The spins form alternating (011) layers, 4.4 Å apart. The moments within atomic spheres, whose radii are about 0.4 of each atom's shortest bond and so grow with it, are Cu ±0.63, O2 ±0.08, O3 ±0.09 μB. Dy's 4f moment is left out, since its 4f electrons are held in the core.", "This is the lowest state found from 14 collinear starts. On the structure relaxed from parallel spins, rougher runs with fewer k-points give the states these energies in meV per Cu, by the share of Cu–Cu pairs that are opposed: this order (half at 5.04 Å, half at 5.73 Å, none at 6.09 Å and all at 7.14 Å), −10.2; half at 5.04 Å, half at 5.73 Å, none at 6.09 Å and none at 7.14 Å, −10.2; none at 5.04 Å, all at 5.73 Å, all at 6.09 Å and none at 7.14 Å, −8.8; all at 5.04 Å, none at 5.73 Å, all at 6.09 Å and none at 7.14 Å, −7.3; parallel, 0. With the full k-points, and relaxed only where that promised a gain, this state lies 10.3 meV per Cu below parallel spins. Relaxing this order promised next to no gain, so its structure is the one to which the parallel start relaxed. The list leaves out further states, from −6.3 up.", "Band gap (r²SCAN): 1.59 eV, direct. That is in the zone of the magnetic cell, which is twice as large as the crystal's primitive cell and folds its bands."]}, "run_times": {"this_calculation": ["The learned potential PET-OMat, first guess at the structure, which DFT may not use (36 atoms): 8 s on 4 vCPUs (Intel Xeon).", "Our DFT code, r²SCAN single point, 17 runs (spin-polarised): from 13 s (36 atoms, 18 k-points, light settings) to 89 s (36 atoms, 96 k-points) on 16 vCPUs, summing to 9.8 min.", "Our DFT code, r²SCAN single point, 6 runs (36 atoms, light settings): from 15 s (18 k-points) to 40 s (18 k-points, spin-polarised) on 4 vCPUs (AMD EPYC), summing to 2.9 min.", "Our DFT code, r²SCAN relaxation, 2 runs (36 atoms, spin-polarised, 5 steps): 28 s (24 k-points) and 67 s (40 k-points) on 16 vCPUs.", "Our DFT code, r²SCAN single point with band energies, 4 runs (72 atoms, 48 k-points, spin-polarised): from 2.1 min (bands at 15 k-points) to 7.6 min (bands at 34 k-points) on 16 vCPUs, summing to 17 min.", "Together these used 7.6 vCPU-hours."]}}